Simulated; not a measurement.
{"formula": "RuO2", "space_group": "Pa-3", "property": "the elastic constants, and the bulk, shear and Young's moduli, in a hybrid", "method": {"name": "small strains in a hybrid, starting from the crystal as relaxed in PBE0", "program": "dft", "run_in": "PBE0", "in_general": "The crystal is strained slightly along each independent direction, in the hybrid that relaxed it and its own magnetic order. Each cell's atoms are relaxed on a coarse k-mesh, and r²SCAN's change of stress on a fine one corrects for that, except in a magnetic or correlated insulator, or where a strain nearly closes r²SCAN's gap. The moduli are Hill's means at 0 K. The DFT code relaxes the crystal and each strained cell's atoms, and gives the stresses. Our own scripts combine them and fit the constants."}, "caution": "Some of these results are doubtful; see the notes after them.", "values": {"bulk_modulus_in_GPa": null, "shear_modulus_in_GPa": null, "Young's_modulus_in_GPa": null}, "structure": {"cell": {"a": 4.849}, "sites": [["Ru", "4a", 0, 0, 0], ["O", "8c", 0.3487, 0.3487, 0.3487]], "relaxed_in": "PBE0", "starting_structure": "a calculated one from the Materials Project"}, "notes_on_the_results": {"notes": ["There are no reliable elastic constants in PBE0. A strained cell lies 0.8 meV per atom higher than it would if its stress were linear in the strain, so the stresses give no reliable elastic constants. That can happen where a strain lets an open shell's orbitals or spins settle into another state, or where the crystal is near an instability.", "A linear fit to the stresses all the same gives, in GPa, C₁₁ = 491, C₁₂ = 206, C₄₄ = 190 (atoms relaxed under strains of about 1%, averaged over magnetic domains). Hill's mean of those gives a bulk modulus of 301 GPa and a shear modulus of 170 GPa. These numbers may be far off, and don't count as results."]}, "run_times": {"this_calculation": ["PBE0 relaxation in a fixed cell for the elastic constants, 7 runs (12 atoms, 5×5×5 k-mesh, spin-polarised): from 9.5 min (2 steps) to 28 min (6 steps) on 16 vCPUs, summing to 2.3 h."]}}